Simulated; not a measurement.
{"formula": "ErFe5P3", "space_group": "Pnma", "property": "relaxed structure and formation energy", "method": {"name": "r²SCAN", "program": "our DFT code", "known_error": "On magnetic metals in our tests, it missed measured formation enthalpies by 0.08 eV per atom and volumes by 2% on average. Its competing phases and elements may have used any of our builds. Put on one zero, their energies agreed within 0.13 meV per atom in nine of ten, but about one magnetic run in fifty ended in another state."}, "notes": ["A learned potential took the relaxation's first steps, and DFT finished it. No distortion of lower symmetry was looked for, except any that an order of spins or orbitals brings, so the crystal may be unstable against one.", "The hull is built from a list of measured and predicted phases of these elements, in the same method. Most of those were relaxed by a learned potential and then loosely by DFT, which in a few left the potential's cell as it was.", "The states at the Fermi level are averaged over about 0.1 eV.", "A label such as Fe1 counts that element's sites, in the structure's order.", "Our list of phases has no other structure of this formula, so none was compared.", "Er is calculated as trivalent, with its 4f electrons held in the core, so their moment and levels are left out. Its PAW file is pslibrary's, regenerated with an added f projector that was set by agreement with VASP.", "Holding 4f in the core leaves false steps in formation energy from one lanthanide to the next. The energy above the hull mostly cancels these steps. r²SCAN puts the magnetic metals Cr, Fe and Co too low in energy beside many of their compounds, so one that has been made can seem unstable, most of all where that element is among its competing phases. In our tests, the formation energies of CoSb, Co₂P, Zr₂Co, HfCo₂, FeGe, FeSi and Cr₃Si lay about 0.1 to 0.2 eV per atom above measured ones, but those of Pt's alloys with Cr or Fe (CrPt₃, FePt, FePt₃ and Fe₃Pt) lay about as far below. A frozen 4f shell overstates the lanthanides' contraction.", "r²SCAN can give a metal moments that are too large, or that the real one lacks, and can choose the wrong order."], "structure": {"cell": {"a": 12.247, "b": 3.606, "c": 10.703}, "sites": [["Er", "4c", 0.2079, 0.25, 0.0867], ["Fe", "4c", 0.1832, 0.25, 0.789], ["Fe", "4c", 0.1903, 0.25, 0.38], ["Fe", "4c", 0.4349, 0.25, 0.9632], ["Fe", "4c", 0.4763, 0.25, 0.2202], ["Fe", "4c", 0.4959, 0.25, 0.5891], ["P", "4c", 0.1165, 0.25, 0.5877], ["P", "4c", 0.3782, 0.25, 0.7615], ["P", "4c", 0.3795, 0.25, 0.4123]], "relaxed_in": "r²SCAN", "before_relaxation": {"source": "a calculated one from the Materials Project", "space_group": "Pnma", "cell": {"a": 11.772, "b": 3.636, "c": 10.234}, "sites": [["Er", "4c", 0.2045, 0.25, 0.0812], ["Fe", "4c", 0.1763, 0.25, 0.7803], ["Fe", "4c", 0.201, 0.25, 0.3767], ["Fe", "4c", 0.4332, 0.25, 0.9637], ["Fe", "4c", 0.4881, 0.25, 0.2078], ["Fe", "4c", 0.4899, 0.25, 0.595], ["P", "4c", 0.1129, 0.25, 0.5788], ["P", "4c", 0.3715, 0.25, 0.7652], ["P", "4c", 0.3958, 0.25, 0.3995]]}}, "values": {"formation_energy_eV_per_atom": -0.632, "energy_above_hull_meV_per_atom": 10, "band_gap_eV": 0.0, "states_at_fermi_level_per_eV_per_atom": 0.46, "unenhanced_sommerfeld_coefficient_mJ_per_K2_per_mol_of_atoms": 1.08, "density_g_per_cm3": 7.58, "volume_Å3_per_atom": 13.13, "magnetic_order_without_4f_moments": "antiferromagnetic", "kind_of_order_is_decided_in_this_method": true, "net_moment_without_4f_moments_μB_per_formula_unit": 0.0, "dimensions_of_bonding": 3, "is_polar": false, "nearest_neighbours_Å": {"Fe–P": 2.27, "Er–P": 2.8}, "neighbours": {"Er": "6 P (2 at 2.80 and 4 at 2.81 Å), 12 Fe at 3.08 to 3.58 Å and 2 Er at 3.61 Å [ErP₆ trigonal prism]", "Fe1, Fe2 and Fe5": "4 P at 2.30 to 2.41 Å, 5 Fe at 2.53 to 2.83 Å and 3 Er at 3.08 to 3.21 Å [FeP₄ tetrahedron, angles 99 to 116°]", "Fe3": "4 P (1 at 2.27, 1 at 2.29 and 2 at 2.33 Å), 7 Fe (4 at 2.53, 1 at 2.80 and 2 at 2.88 Å) and 1 Er at 3.08 Å [FeP₄ tetrahedron, angles 94 to 118°]", "Fe4": "5 P (1 at 2.37, 2 at 2.54 and 2 at 2.56 Å) and 8 Fe at 2.74 to 2.88 Å", "P1 and P2": "7 Fe at 2.27 to 2.56 Å and 2 Er at 2.80 to 2.81 Å", "P3": "7 Fe (1 at 2.34, 4 at 2.36 and 2 at 2.37 Å) and 2 Er at 2.81 Å"}, "lowest_mixture_of_other_formulas": [{"formula": "Fe3P", "space_group": "I-4", "share_of_atoms": 0.667, "formation_energy_eV_per_atom": -0.264, "structure_is_from": "the Materials Project"}, {"formula": "ErP", "space_group": "Fm-3m", "share_of_atoms": 0.222, "formation_energy_eV_per_atom": -1.871, "structure_is_from": "the Materials Project"}, {"formula": "FeP", "space_group": "Pnma", "share_of_atoms": 0.111, "formation_energy_eV_per_atom": -0.45, "structure_is_from": "the Materials Project"}], "energy_above_that_mixture_meV_per_atom": 10}, "notes_on_the_results": {"notes": ["Through its 6 P, Er shares faces with 2 Er, edges with 12 Fe, and corners with 18 Fe. Through their 4 P, Fe1, Fe2 and Fe5 each share edges with 3 Er and 5 Fe, and corners with 2 Er and 14 Fe (Fe–P–Fe 98 to 142°). Through its 4 P, Fe3 shares edges with 1 Er and 7 Fe, and corners with 6 Er and 10 Fe (Fe–P–Fe 98 to 138°). Through its 5 P, Fe4 shares edges with 2 Er and 10 Fe, and corners with 6 Er and 10 Fe (Fe–P–Fe 112 to 139°).", "The formation energy is relative to hcp Er (taken without spin, though weak 5d moments would lower that metal by about 20 meV per atom in r²SCAN with 4f frozen), ferromagnetic bcc Fe and black P (measured enthalpies usually start from red P or else from white P, which lies higher).", "The relaxed crystal is itself among the listed phases, one from the Materials Project, and the Materials Project or the COD lists a sample in its space group."]}, "run_times": {"relaxation_and_ground_state": ["The learned potential PET-OMat, first guess at the structure, which DFT may not use (36 atoms): 16 s on 4 vCPUs (AMD EPYC).", "Our DFT code, r²SCAN single point (36 atoms, 24 k-points, spin-polarised): 54 s on 4 vCPUs (AMD EPYC).", "Our DFT code, r²SCAN single point, 111 runs: from 18 s (36 atoms, 84 k-points, light settings) to 6.3 min (36 atoms, 84 k-points, spin-polarised, light settings) on 16 vCPUs (AMD EPYC), summing to 2.3 h.", "Our DFT code, r²SCAN relaxation, 14 runs (36 atoms): from 46 s (108 k-points, 7 steps) to 7.0 min (108 k-points, spin-polarised, 11 steps) on 16 vCPUs (AMD EPYC), summing to 33 min.", "Our DFT code, r²SCAN single point, with its SCF unconverged, 2 runs (36 atoms, 84 k-points, spin-polarised, light settings): 11 min each on 16 vCPUs (AMD EPYC).", "Our DFT code, r²SCAN single point, 2 runs (36 atoms, 84 k-points, spin-polarised, light settings): 8.6 to 15 min each on 32 vCPUs (AMD EPYC).", "Our DFT code, r²SCAN single point with band energies (36 atoms, 180 k-points, bands at 164 k-points, spin-polarised): 2.2 min on 16 vCPUs (AMD EPYC).", "Together these used 65 vCPU-hours."]}}